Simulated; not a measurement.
{"formula": "Rb2Li2CoO4", "space_group": "P-1", "property": "electric field gradients and quadrupole couplings", "method": {"name": "r²SCAN+U (U = 2.3 eV on Co)", "program": "dft", "known_error": "In our tests on 74 crystals, none a known magnet or with a U, 83 quadrupole couplings lay typically 10% from the measured ones, but small ones can be far off, and in four salts with nearly degenerate d orbitals Fe's Mössbauer splittings were mostly 1.6 to 3 times too large."}, "notes": ["The gradients are for atoms at rest. Vzz is the tensor's principal value of largest size. A coupling is the size of eQVzz/h, for the isotope's tabulated quadrupole moment Q (Stone, IAEA, INDC(NDS)-0833, 2021). A site's number counts its element's sites in the structure's order.", "The gradients are those of the magnetic state, whose order, uneven filling of the orbitals or slight distortion can give a site a gradient or an asymmetry that the structure's symmetry forbids. Where it makes a site's atoms differ, the largest is given. An NQR line leaves out the hyperfine field of that order, which would split it.", "The remaining notes are on the crystal's structure and ground state.", "In our tests on oxides, the gap in r²SCAN with a U missed measured ones by 0.5 eV on average, and was about as often too wide as too narrow.", "r²SCAN+U can choose the wrong magnetic order, or give one to a crystal that really has none."], "caution": "Some of these results are doubtful; see the notes after them.", "values": {"sites": {"Rb1": {"Vzz_1e21_V_per_m2": 2.29, "asymmetry": 0.49, "isotope": "87Rb", "quadrupole_coupling_size_MHz": 7.38, "highest_NQR_line_MHz": 3.83}, "Rb2": {"Vzz_1e21_V_per_m2": -3.17, "asymmetry": 0.92, "isotope": "87Rb", "quadrupole_coupling_size_MHz": 10.2, "highest_NQR_line_MHz": 5.8}, "Li1": {"Vzz_1e21_V_per_m2": 0.133, "asymmetry": 0.17, "isotope": "7Li", "quadrupole_coupling_size_MHz": 0.129, "highest_NQR_line_MHz": 0.065}, "Li2": {"Vzz_1e21_V_per_m2": 0.186, "asymmetry": 0.71, "isotope": "7Li", "quadrupole_coupling_size_MHz": 0.18, "highest_NQR_line_MHz": 0.097}, "Co": {"Vzz_1e21_V_per_m2": -5.16, "asymmetry": 0.94, "Vzz_axis": "towards a neighbouring O", "isotope": "59Co", "quadrupole_coupling_size_MHz": 52.4, "highest_NQR_line_MHz": 10.2}, "O1": {"Vzz_1e21_V_per_m2": 3.74, "asymmetry": 0.65, "isotope": "17O", "quadrupole_coupling_size_MHz": 2.31, "highest_NQR_line_MHz": 0.649}, "O2": {"Vzz_1e21_V_per_m2": 2.48, "asymmetry": 0.47, "isotope": "17O", "quadrupole_coupling_size_MHz": 1.53, "highest_NQR_line_MHz": 0.442}, "O3": {"Vzz_1e21_V_per_m2": 4.94, "asymmetry": 0.12, "isotope": "17O", "quadrupole_coupling_size_MHz": 3.06, "highest_NQR_line_MHz": 0.914}, "O4": {"Vzz_1e21_V_per_m2": 4.19, "asymmetry": 0.79, "isotope": "17O", "quadrupole_coupling_size_MHz": 2.59, "highest_NQR_line_MHz": 0.71}}}, "structure": {"cell": {"a": 5.609, "b": 5.724, "c": 8.783, "alpha": 83.68, "beta": 73.17, "gamma": 85.38}, "sites": [["Rb", "2i", 0.017, 0.1485, 0.2764], ["Rb", "2i", 0.2811, 0.7187, 0.0266], ["Li", "2i", 0.1977, 0.5899, 0.4207], ["Li", "2i", 0.4171, 0.1859, 0.4459], ["Co", "2i", 0.3586, 0.3151, 0.7243], ["O", "2i", 0.1285, 0.3582, 0.6124], ["O", "2i", 0.2335, 0.2015, 0.924], ["O", "2i", 0.3903, 0.8681, 0.3986], ["O", "2i", 0.4807, 0.4246, 0.2759]], "relaxed_in": "r²SCAN+U (U = 2.3 eV on Co)", "starting_structure": "a guess, made by putting other elements into another crystal's structure, and relaxing or resizing it with learned potentials"}, "ground_state": {"method": "r²SCAN+U", "program": "dft", "energy_above_hull_meV_per_atom": 0, "magnetic_order": "antiferromagnetic", "kind_of_order_is_decided_in_this_method": false}, "notes_on_the_results": {"notes": ["By Löwdin's projections, Co's d orbitals hold 6.91 electrons, and dxy + dx²−y² − (dxz + dyz)/2 − dz² is −0.07, with z along the axis of Vzz. These counts move charge from anions to cations, so they compare only between sites with like neighbours, and to about 0.03 electron. A positive imbalance makes Vzz more positive, but uneven p orbitals, which aren't counted, often outweigh it.", "Where the asymmetry is near 1, Vzz's sign and axis say little."]}, "run_times": {"this_property": ["r²SCAN+U single point with electric field gradients (18 atoms, 168 k-points, spin-polarised): 72 s on 16 vCPUs (Intel Xeon).", "r²SCAN+U single point (18 atoms, 168 k-points, spin-polarised): 2.3 min on 16 vCPUs (Intel Xeon).", "Together these used 56 vCPU-minutes."]}}